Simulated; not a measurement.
{"property": "capture of carriers at a defect's level", "host": "monoclinic HfO₂", "formula": "HfO2", "space_group": "P2_1/c", "defect": "Bi on a site of Hf", "symbol": "Bi_Hf", "level": "(0/-1)", "series": ["Capture at the levels of Bi_Hf in monoclinic HfO₂", "Capture at the (0/-1) level of Bi_Hf in monoclinic HfO₂, alone and with a neighbouring defect", "Capture at the (0/-1) level of defects on a site of Hf in monoclinic HfO₂", "Capture at the (0/-1) level of Bi on a cation's site, in several hosts"], "method": "Every value is calculated by DFT, and not measured, in our plane-wave PAW DFT code. Each is under its method's name: the screened hybrid HSE06; DD-r²SCAN, which is r²SCAN with a share of 1/ε∞ = 0.22 of unscreened exact exchange; the middle-range hybrid HISS; or plain r²SCAN, whose gap is too narrow. The cell has 144 sites, on r²SCAN's lattice, with one mean-value k-point and smooth cutoffs centred on 510 eV (HSE06 and HISS) and 540 eV (DD-r²SCAN and r²SCAN). Each charge's start came from a search of many sites, shapes and spins in r²SCAN and HSE06. HSE06 relaxed those starts. To find two states that a downhill path joins, one charge's structure is then given the other charge and relaxed. Each method relaxed both states at those spins, and followed each along the line through the minima, with closed shells kept unpolarised. Lower electronic states were searched for at both minima's structures, and not at the other points. The points take a looser SCF tolerance than the default, which moved a test's energy by under 0.2 meV. Where the carrier leaves its orbital on the defect, the difference of the two curves is extended as a straight line. Levels have Kumagai and Oba's correction (Phys. Rev. B 89, 195205), and count from that method's own band edges. The ions beyond the cell are added, as a second vibration that a point charge displaces, to the relaxation energies, Huang–Rhys factors, light, barriers and cross-sections. Cross-sections follow Alkauskas, Yan and Van de Walle (Phys. Rev. B 90, 075202), on each method's anharmonic curves. All take HSE06's electron–phonon coupling with the bands within 26 meV of the edge, uncorrected for the cell's charge, and a point charge's Sommerfeld factor at HSE06's harmonic mean mass. That analysis is by our own code. There is no spin–orbit coupling, dispersion term, vibrational entropy or narrowing of the gap by vibrations.", "lab_check": {"result": "This kind missed most of the marks that were set before it was compared with measurements. Only its levels passed. The figures are HSE06's, mostly for Si, Ge and GaN, and no gate oxide or silicon nitride was checked.", "levels": "Passed in HSE06 and DD-r²SCAN, and missed in the other two. 55 of 57 were found, and missed by 0.13 eV on average (10% of the gap), and by up to 0.67. DD-r²SCAN's missed by 0.13, HISS's by 0.18 and r²SCAN's by 0.28. Differences within a host missed by 0.14 eV, which is 90% of their mean size, though those over 0.2 eV had the right sign in 93% of pairs. The only three in oxides (Ga₂O₃ and ZnO) were all about 0.4 eV too shallow (34 to 71% of their depth). HSE06's gaps of GaN and AlN are 8% too narrow, and the other hybrids' 5 to 16% too wide. Oxides' gaps may be further off.", "relaxation_energies": "Missed. 20 were too large by 0.17 eV on average (53% of the measured mean), as an offset and not a factor, and the other hybrids' were larger still. In GaN about 0.07 eV of that comes from how the measured ones are defined. Changes within a host were good to 28%, and those over 0.1 eV had the right sign in 96% of pairs. Ten phonon energies were 37% too low, largely as they leave out the ions beyond the cell.", "light": "Missed. All 16 energies were too low, by 0.45 eV on average (17%; DD-r²SCAN's missed by 12% and HISS's by 11%) and by up to 1.3 in ZnO, though changes over 0.2 eV within a host all had the right sign. Ten widths in GaN were within 11% on average, but their order was unreliable.", "cross_sections": "Missed badly. 30 of 44 got a value. The 16 that release under three times their relaxation energy were off by a median factor of 10, and by up to 10⁵. The other 14 were off by a median factor of about 6,000, and by up to 10¹⁰ or more, nearly all too low, as were all 7 at attractive centres.", "barriers": "Missed. The cross-sections' own had a value for only 11, which missed by 0.02 eV on average, or as much as their size. Of the 16 classical barriers on the curves, 8 were under 0.1 eV, and the rest were 0.12 to 2.3 eV. So a high barrier or a small cross-section here doesn't show that the real capture is slow."}, "known_error": "A random sample, of 69 levels of 25 defects, was repeated in HSE06 in a cell about twice as large, at one k-point. In gaps over 2 eV the levels moved by 0.3% of the gap on average, the relaxation energies by 1.5% of their mean and the barriers by 5% of theirs. In narrower gaps those were 1.3%, 7% and 27%, the last mostly in a few cases. Cross-sections typically moved under twofold, but at worst by over 10⁵ (in Ge). By the later, fuller set of those repeats, about one in nine distances between the minima, and one in seven Huang–Rhys factors, moved by 10% or more. Searching 26 crossings in all coordinates changed their barriers by about 20% of their mean, and lowered 5 by over 0.1 eV. In a small cell, VASP's HSE06 repeated 172 sums of the two relaxation energies to 0.3% of their mean in the wider gaps, and to 0.5% in the narrower. In one more it ended in another electronic state, and was 55% higher. A barrier that rests on an extended curve is rough. Searching 47 defects again, with three times the random moves, found a state that was over 0.1 eV lower at 5 of their 154 stable charges (3%), all in oxides.", "definitions": "Q is the mass-weighted distance along the straight line from the higher charge's minimum (x = 0) to the lower's (x = 1). A charge's relaxation energy is its energy at the other's structure above its own minimum. Its phonon energy is from the cell's curvature along Q about that minimum, and its Huang–Rhys factor counts the phonons in its relaxation. A barrier on the curves is the least classical energy at which the two states meet, with the carrier at its band's edge. Tunnelling or a crossing off the line can make a real activation energy far lower, and a repulsive centre's field adds to it. Marcus's is (released − λ)²/4λ, for the mean relaxation energy λ, where the two are within twofold. A capture is inverted if it releases more than the final charge's relaxation energy. Light's energies are vertical ones, between the level and that band's edge. They're given where they lie in the gap and both charges keep the carrier on the defect, and don't show that it glows. A width is at half height, for a Gaussian. It takes one vibration along the line for all those in the cell, and so is narrower than they would give wherever soft and stiff ones both take part. A cross-section is for direct capture by many phonons alone, into one final structure, and is the coefficient over √(3kT/m), with the density-of-states mass. It leaves out capture through excited or hydrogen-like states, other vibrations, Auger capture and light, so a real one can be far larger. The carrier is taken to be in its band, though many oxides trap holes by themselves. A host's atom between the sites, with an empty site beside it, has sometimes just swung aside by about 1 Å, with its bonds whole. A small v is a vacancy.", "notes_with_values_in_HSE06_unless_they_name_another_method": ["In this host HSE06 traps a hole with no defect, about 0.11 eV from its band's edge. So a defect binds one only by as much as its level is deeper than that.", "Some of these results are doubtful; see the notes after them."], "band_gap_eV": {"HSE06": 5.72, "DD-r²SCAN": 6.58, "HISS": 6.58, "r²SCAN": 4.59}, "level_above_valence_band_eV": {"HSE06": 1.95, "DD-r²SCAN": 2.38, "HISS": 2.43, "r²SCAN": 1.32}, "distance_between_the_minima_u½Å": {"HSE06": 1.42, "DD-r²SCAN": 1.47, "HISS": 1.51, "r²SCAN": 1.34}, "longest_move_of_an_atom_Å": {"HSE06": 0.12, "DD-r²SCAN": 0.13, "HISS": 0.14, "r²SCAN": 0.1}, "part_of_each_relaxation_energy_from_ions_beyond_the_cell_eV": 0.28, "states": [{"charge": 0, "net_spin_μB": 1, "structure_in_HSE06": "One Bi lies on a 7-fold site of Hf, with 7 O at 2.11 to 2.41 Å.", "relaxation_energy_eV": {"HSE06": 0.88, "DD-r²SCAN": 0.92, "HISS": 1.0, "r²SCAN": 0.77}, "phonon_energy_meV": {"HSE06": 51, "DD-r²SCAN": 52, "HISS": 53, "r²SCAN": 49}, "Huang_Rhys_factor": {"HSE06": 15.0, "DD-r²SCAN": 16.0, "HISS": 17.0, "r²SCAN": 13.0}}, {"charge": -1, "net_spin_μB": 0, "structure_in_HSE06": "One Bi lies on a 7-fold site of Hf, with 7 O at 2.16 to 2.49 Å.", "relaxation_energy_eV": {"HSE06": 0.96, "DD-r²SCAN": 1.01, "HISS": 1.09, "r²SCAN": 0.85}, "phonon_energy_meV": {"HSE06": 52, "DD-r²SCAN": 52, "HISS": 53, "r²SCAN": 50}, "Huang_Rhys_factor": {"HSE06": 17.0, "DD-r²SCAN": 17.0, "HISS": 19.0, "r²SCAN": 15.0}}], "electron_capture": {"reaction": "Bi_Hf(0) + e⁻ → Bi_Hf(-1)", "centre": "neutral", "energy_released_eV": {"HSE06": 3.77, "DD-r²SCAN": 4.2, "HISS": 4.14, "r²SCAN": 3.27}, "Marcus's_barrier_eV": {"HSE06": 2.2, "DD-r²SCAN": "over 2.5", "HISS": 2.3, "r²SCAN": 1.87}, "emitted_light_eV": {"HSE06": 2.81, "DD-r²SCAN": 3.19, "HISS": 3.05, "r²SCAN": 2.42}, "its_width_at_0_K_eV": {"HSE06": 0.59, "DD-r²SCAN": 0.6, "HISS": 0.63, "r²SCAN": 0.55}, "absorbed_light_that_frees_the_carrier_eV": {"HSE06": 4.65, "DD-r²SCAN": 5.12, "HISS": 5.14, "r²SCAN": 4.04}, "doubts_on_the_cross_section": "In HSE06 the capture releases over three times its relaxation energy, where one vibration gives far too little, and other routes usually take over.", "direct_multiphonon_cross_section_at_300_K_cm²": {"HSE06": "under 1e-24", "DD-r²SCAN": "under 1e-24", "HISS": "under 1e-24", "r²SCAN": "under 1e-24"}, "in_HSE06": {"coupling_eV_per_u½Å": 0.014, "coupling_taken_at": "Bi_Hf(-1)", "Sommerfeld_factor_at_300_K": 1.0}}, "hole_capture": {"reaction": "Bi_Hf(-1) + h⁺ → Bi_Hf(0)", "centre": "attractive", "energy_released_eV": {"HSE06": 1.95, "DD-r²SCAN": 2.38, "HISS": 2.43, "r²SCAN": 1.32}, "Marcus's_barrier_eV": {"HSE06": 0.29, "DD-r²SCAN": 0.52, "HISS": 0.46, "r²SCAN": 0.08}, "emitted_light_eV": {"HSE06": 1.07, "DD-r²SCAN": 1.46, "HISS": 1.44, "r²SCAN": 0.55}, "its_width_at_0_K_eV": {"HSE06": 0.52, "DD-r²SCAN": 0.53, "HISS": 0.56}, "absorbed_light_that_frees_the_carrier_eV": {"HSE06": 2.91, "DD-r²SCAN": 3.39, "HISS": 3.53, "r²SCAN": 2.17}, "doubts_on_the_cross_section": "An attractive centre often captures much faster through its hydrogen-like states.", "direct_multiphonon_cross_section_at_300_K_cm²": {"HSE06": 7.3e-20, "DD-r²SCAN": 4.8e-22, "HISS": 1.2e-21, "r²SCAN": 1e-17}, "its_range_among_the_hybrids_in_decades": 2.2, "in_HSE06": {"coupling_eV_per_u½Å": 0.0009, "coupling_taken_at": "Bi_Hf(0)", "Sommerfeld_factor_at_300_K": 15.0, "coefficient_at_300_K_cm³_per_s": 4.8e-13, "cross_section_cm²": {"150 K": 6.8e-20, "450 K": 1.3e-19}, "its_activation_energy_near_300_K_eV": 0.03}}, "agreement_between_methods": {"the_level_lies": {"in the gap's lower half": "HSE06, DD-r²SCAN, HISS and r²SCAN"}, "the_lower_barrier_on_the_curves_is": {"the hole's": "HSE06, DD-r²SCAN, HISS and r²SCAN"}, "the_electron's_capture_is": {"inverted": "HSE06, DD-r²SCAN, HISS and r²SCAN"}, "the_hole's_capture_is": {"inverted": "HSE06, DD-r²SCAN, HISS and r²SCAN"}, "range_of_λ_among_the_hybrids_as_percent_of_its_mean": 13}, "atoms_in_HSE06": {"orbital_that_takes_the_carrier": "By Löwdin's projections at x = 0.5 and one k-point, which can make like atoms differ, it has 29% on Bi1 (mostly s), 10% on O4 (mostly p), 9% on O1 (mostly p), 8% on O2 (mostly p), 6% on O5 (mostly p) and 6% on O3 (mostly p), and 2% on the half of the atoms that is furthest from the defect.", "bonds_and_near_distances_that_change_most_Å_from_0_to_-1": ["O5–Bi1 2.289 → 2.420", "O4–Bi1 2.253 → 2.370", "O6–Bi1 2.327 → 2.430", "O7–Bi1 2.408 → 2.488", "Hf1–O4 2.200 → 2.124", "O3–Bi1 2.191 → 2.254"], "columns": "atom | place at x = 0, in Å from the defect's middle | move to x = 1, in Å | moments at x = 0 and 1, in μB | Bader charges likewise", "nearest_atoms": ["Bi1 | 0.00 0.00 0.00 | -0.02 -0.01 0.01 | 0.23 0.00 | 2.35 2.07", "O1 | -1.80 -1.06 -0.29 | -0.07 0.00 -0.01 | 0.10 0.00 | -1.29 -1.34", "O2 | -1.13 1.62 0.76 | -0.02 0.06 0.01 | 0.10 0.00 | -1.29 -1.34", "O3 | -0.73 0.69 -1.95 | -0.01 0.01 -0.06 | 0.07 0.00 | -1.31 -1.34", "O4 | 0.76 -1.50 1.50 | 0.05 -0.07 0.08 | 0.13 0.00 | -1.33 -1.39", "O5 | 1.67 1.19 -1.02 | 0.07 0.05 -0.06 | 0.09 0.00 | -1.36 -1.39", "O6 | 1.19 -1.59 -1.22 | 0.07 -0.06 -0.03 | 0.06 0.00 | -1.36 -1.39", "O7 | 1.23 1.13 1.74 | 0.04 0.04 0.05 | 0.06 0.00 | -1.37 -1.40", "Hf1 | -0.38 -3.00 2.64 | 0.01 0.01 0.00 | 0.01 0.00 | 2.77 2.77"]}, "curves_in_HSE06": {"columns": "x | Q in u½Å | the cell's energy in eV above its own minimum, of Bi_Hf(0) | of Bi_Hf(-1). Brackets mark a point that the curve leaves out, as one charge's electrons are changing their state there or before it, and a dash one that wasn't obtained.", "points": ["-1.89 | -2.69 | 2.609 | 5.974", "-1.41 | -2.01 | 1.411 | 4.144", "-0.94 | -1.35 | 0.612 | 2.661", "-0.47 | -0.67 | 0.149 | 1.501", "0.00 | 0.00 | 0.000 | 0.678", "0.25 | 0.36 | 0.039 | 0.377", "0.50 | 0.71 | 0.155 | 0.165", "0.75 | 1.07 | 0.341 | 0.041", "1.00 | 1.42 | 0.595 | 0.000", "1.46 | 2.08 | 1.223 | 0.135", "1.98 | 2.81 | 2.135 | 0.590", "2.52 | 3.59 | (3.133) | 1.389", "3.10 | 4.42 | – | 2.587"]}, "repeats": {"HSE06_in_96_sites_at_one_k_point": {"level_above_valence_band_eV": 2.0, "distance_u½Å": 1.36, "relaxation_energies_eV": [0.87, 0.95], "barriers_eV": {"electron": 1.86, "hole": 0.44}, "sum_of_that_cell's_own_two_relaxation_energies_at_those_structures_eV": {"HSE06 in our DFT code": 1.172, "HSE06 in VASP 6.6.1, at 600 eV": 1.169}}}, "host_crystal": {"primitive_cell_Å": ["5.1136 0.0000 -0.0068", "0.0000 5.1816 0.0000", "-0.8647 0.0000 5.2237"], "supercell_matrix": [[-1, 2, -1], [1, 2, 1], [2, -1, -1]], "nearest_image_Å": 12.4, "means_over_directions_in_r²SCAN": {"optical_permittivity": 4.55, "static_permittivity": 17.6, "mean_longitudinal_optical_phonon_meV": 83}, "masses_of_one_band_and_valley_in_HSE06": {"electron": {"density_of_states": 1.6, "harmonic_mean": 1.3}, "hole": {"density_of_states": 3.1, "harmonic_mean": 2.7}}}, "notes_on_the_results": {"notes_with_values_in_HSE06_unless_they_name_another_method": ["Bi_Hf(0) is never the lowest charge (a negative U), by at least 0.09 eV: +1 and -1 are equal at 2.04 eV from the valence band's edge."]}, "run_times": ["HSE06 relaxation and search for lower electronic states in our DFT code, 3 runs (144 atoms): 28 to 36 s each on one H200.", "HSE06 in our DFT code: both charges' relaxations, the points of both curves, and the searches for lower electronic states (144 atoms): 198 s on one H200.", "HSE06 relaxation of the perfect supercell, and band edges in the primitive cell, in our DFT code, 2 runs (96 to 144 atoms): 12 to 19 s each on one H200.", "HSE06 electron–phonon couplings with the band edges in our DFT code (144 atoms): 141 s on one H200.", "DD-r²SCAN in our DFT code: both charges' relaxations, the points of both curves, and the searches for lower electronic states (144 atoms): 274 s on one H200.", "DD-r²SCAN relaxation of the perfect supercell, and band edges in the primitive cell, in our DFT code (144 atoms): 17 s on one H200.", "HISS in our DFT code: both charges' relaxations, the points of both curves, and the searches for lower electronic states (144 atoms): 310 s on one H200.", "HISS relaxation of the perfect supercell, and band edges in the primitive cell, in our DFT code (144 atoms): 49 s on one H200.", "r²SCAN in our DFT code: both charges' relaxations, the points of both curves, and the searches for lower electronic states (144 atoms): 1,066 s on 32 vCPUs (AMD EPYC).", "r²SCAN relaxation of the perfect supercell, and band edges in the primitive cell, in our DFT code (144 atoms): 20 s on 32 vCPUs (AMD EPYC).", "HSE06 in our DFT code: both charges' relaxations, the points of both curves, and the searches for lower electronic states (96 atoms): 121 s on one H100."]}